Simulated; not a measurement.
{"formula": "LaIO5", "space_group": "C2/c", "property": "refractive index and optical absorption", "method": {"name": "r²SCAN by independent particles, moved to HSE06's gap, without excitons, local fields, phonons or spin–orbit coupling", "program": "dft", "known_error": "In our tests on 54 crystals with direct gaps over 1.2 eV, it missed the refractive index measured below the gap by 3% on average, while Abbe numbers were about a quarter too high, and absorption near the edge was often only half the measured."}, "notes": ["If p, d or f levels of I form a band edge, spin–orbit coupling mixes them, which can brighten a weak or forbidden transition, though not one that parity forbids, and can shrink the spread between polarisations. r²SCAN misplaces the f levels of La, so the transitions from or to them are unreliable.", "The onsets share the error of HSE06's gap. In our tests on 150 semiconductors to which it gave 1 to 4 eV, HSE06 missed the measured gap by 0.3 eV on average, and was up to about 1 eV too narrow in ionic ones.", "Coordinates of k are in the reciprocal axes of the conventional cell.", "The remaining notes are on the crystal's structure and ground state.", "The gap in r²SCAN is typically 20 to 30% too narrow, by our tests."], "structure": {"cell": {"a": 9.156, "b": 6.68, "c": 7.737, "beta": 115.15}, "sites": [["La", "4e", 0, 0.4611, 0.25], ["I", "4a", 0, 0, 0], ["O", "4e", 0, 0.0741, 0.25], ["O", "8f", 0.0092, 0.2766, 0.9715], ["O", "8f", 0.2185, 0.013, 0.6119]], "relaxed_in": "r²SCAN", "starting_structure": "a calculated one from the Open Quantum Materials Database"}, "values": {"refractive_index_at_long_wavelengths": 1.91, "electronic_permittivity": 3.63, "refractive_index_at_589_nm": 1.95, "refractive_index_at_589_nm_by_polarisation": {"along b": 1.92, "along c": 1.94, "perpendicular to the bc plane": 1.97}, "birefringence_at_long_wavelengths": 0.044, "birefringence_at_589_nm": 0.051, "abbe_number": 30, "onset_of_direct_absorption_at_1_per_μm_eV": 4.08, "onset_above_band_gap_eV": 1.05, "onset_of_direct_absorption_at_10_per_μm_eV": 4.74, "direct_absorption_at_589_nm_per_μm": 0, "efficiency_of_an_ideal_solar_cell_0.5_μm_thick_by_direct_absorption_percent": 0.1}, "ground_state": {"method": "r²SCAN", "program": "dft", "energy_above_hull_meV_per_atom": 61, "magnetic_order": "none"}, "notes_on_the_results": {"notes": ["Every transition is moved up by 1.13 eV, which makes the least direct gap 3.28 eV, as in HSE06. The band gap in HSE06 is 3.02 eV, and without phonons nothing is absorbed between the two.", "The transition across r²SCAN's least direct gap, at the zone-boundary point k = (1, 0, 0), is forbidden or nearly so: its Kane energy 2|p|²/m is under 0.01 eV. The first transition at that point whose mean Kane energy is 1 eV or more lies 1.08 eV higher.", "Direct absorption that is under 1 per μm, but can still matter in a thick piece, begins at the least direct gap of 3.28 eV.", "Some polarisation reaches 1 per μm at 3.93 eV, and at 4.43 eV all of them do, a spread of 0.51 eV. The first polarisation lies nearly perpendicular to the bc plane and the last along b, 90° apart.", "Up to 10 eV, the mean ε₂, smoothed by 0.1 eV, has peaks of 2.1 at 5.2 eV and 6.0 at 9.2 eV.", "Sunlight (AM1.5G) offers 1.7 mA/cm² above the band gap of 3.02 eV, of which a film 500 nm thick on a mirror, with no reflection at its front, absorbs 0.0 by direct transitions. With only the radiative loss of a perfect absorber with that gap, a film's efficiency would be 0.1%."]}, "run_times": {"this_property": ["HSE06 single point with band energies (14 atoms, 48 k-points, bands at 3 k-points): 45 s on 16 vCPUs (Intel Xeon).", "r²SCAN single point with independent-particle optics (14 atoms, 75 k-points, 127 bands, k·p interpolation between the k-points): 1.9 min on 4 vCPUs (Intel Xeon).", "r²SCAN single point with independent-particle optics (14 atoms, 75 k-points, 1 k-point for the optics, 45 empty bands): 35 s on 4 vCPUs (Intel Xeon).", "Together these used 22 vCPU-minutes."]}}